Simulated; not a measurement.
{"step": "SiBr3Cl* → SiBr2Cl* + Br*", "face": "tetragonal WSi₂(112)", "about": "Part of a network of reactions for the thermal atomic layer deposition of WSi2 on itself. The slab was cut from the crystal at rev-vdW-DF2's lattice (a = 3.226, c = 7.858 Å), and is 8.4 Å thick, with its lowest 57% of atoms held and Si outermost. In rev-vdW-DF2 it had the lowest surface energy of 19 endings of 9 low-index faces that aren't polar, each in its smallest cell, at chemical potentials midway between those of the film's equilibria with its two neighbouring solids. In rev-vdW-DF2's tests of this slab with Cl, CO and an adatom, a finer k-mesh than the energies' moved an energy of adsorption by up to 0.005 eV (0.3%), a wider cell (where the site was the same) by 0.04 eV (2.4%), and more held layers by 0.09 eV (5.5%), where the percentages are of those energies' mean size. Its outer atoms shift off their symmetric places, in patterns that lie within 0.02 eV a cell of one another. The film is taken to be this form of the crystal, though it may grow in another, or be amorphous.", "method": "Plane-wave PAW DFT in our DFT code. rev-vdW-DF2 made the structures and vibrations, from starts that learned potentials proposed, and r²SCAN+rVV10, optB88-vdW and RPBE are single points on those structures. optB88-vdW is close kin to rev-vdW-DF2, so their agreement shows little, and RPBE has no dispersion, so it binds large fragments too weakly. A star marks what is adsorbed. Each fragment is alone in its cell on a clean face, where a film that grows is crowded and rough. Energies are electronic, with no zero-point energy unless they say so. The slab is W24Si60, with its lowest 48 atoms held, in a cell of 1.24 nm² by 27.5 Å, with a dipole correction. Its k-mesh is 2×2 shifted for structures and 3×3 for energies, which are extrapolated from a Gaussian smearing of 0.2 eV. Each energy had a search for lower electronic states. rev-vdW-DF2's also tested for a magnet, and the other methods have spin only where it found one. Wavenumbers are with the slab held still, so by the reduced mass the stretch of a bond to one of its atoms is too low, by up to about half where that atom is much the lighter. Reactants and products are each at their lowest found, and apart, from runs that aren't among those timed here. For a metal complex that any cycle doses, a whole silane, H2, O2, O3 and N2O, that is only among the forms in which it lands from the gas. Free molecules and solids were relaxed in rev-vdW-DF2 too, in cells and meshes of their own, and each method has one cutoff for them and the slab. Atoms count as bonded within 1.22 times the sum of their covalent radii plus 0.1 Å, and hollows of different stacking aren't told apart.", "search": "The learned potential PET-MAD began 18 scans and 40 guesses with the bonds half made, and refined the lowest, which it also tried at 24 other places. Another learned potential climbed from 32 copies of the lowest tops. DFT tried 2 of the lowest paths, and a lower one may exist. Moves between sites and conformers are taken to be faster than the step. One calculator jumped between all these structures, which is the likely cause of any warning on its trajectory's energy.", "known_errors": ["Against 15 barriers of small molecules on Ru, Rh, Ir and NiAl, derived from measurements (three are those of functionals that match molecular beams, one of them RPBE), the mean absolute error was 0.41 eV (46% of the mean size) in rev-vdW-DF2, 0.50 (55%) in r²SCAN+rVV10, 0.35 (39%) in optB88-vdW and 0.16 (18%) in RPBE. On average rev-vdW-DF2 put the 7 from the gas 0.56 eV (77%) too low, the 5 splittings on the surface 0.29 eV (31%) too low and the 3 recombinations 0.28 eV (22%) too high. In rev-vdW-DF2, 29 differences between them of over 0.2 eV (0.87 on average) were 58% off, and 86% had the right sign. So rev-vdW-DF2 missed our pass mark (0.2 eV and 25%, with differences under 50% off and 85% right in sign). RPBE met it. Trends between faces are barely tested. No measured case had a halogen, a precursor or a large ligand, or was on Mo or a silicide.", "A random 162 steps were searched again on PET-MAD alone, about three times as hard and from another seed. In rev-vdW-DF2 its top was over 0.1 eV lower (about 14% of a typical barrier) in 24, and that much higher in 11. Only 10 of the lower ones were converged saddles that lead to the products, and those were at most 0.5 eV lower.", "As a test of the program alone, VASP made r²SCAN+rVV10 single points on the same structures for 1099 steps of smaller fragments without spin. Its barriers differed from our DFT code's by a mean 0.004 eV (0.6% of their mean size), and by at most 0.03."], "outcome": "The top is a saddle that was converged on DFT's forces, with a negative curvature along its mode. DFT relaxations from its two sides gave the structures before and after it. Those could stop at 0.05 eV/Å, so either may be a shelf and no true minimum.", "top_above_the_reactants_eV": {"rev-vdW-DF2": 0.34, "r²SCAN+rVV10": 0.44, "optB88-vdW": 0.34, "RPBE": 0.57, "range": "0.23 eV, 54% of their mean size (0.10 eV without RPBE)"}, "top_above_the_free_molecule_eV": {"rev-vdW-DF2": -0.18, "r²SCAN+rVV10": -0.1, "optB88-vdW": -0.29, "RPBE": 0.84, "range": "1.13 eV, 321% of their mean size (0.19 eV without RPBE)", "signs": "differ, but only by RPBE's"}, "reaction_energy_eV": {"rev-vdW-DF2": -1.65, "r²SCAN+rVV10": -1.78, "optB88-vdW": -1.64, "RPBE": -1.57, "range": "0.21 eV, 13% of their mean size (0.14 eV without RPBE)", "signs": "agree"}, "rates": {"about": "By transition-state theory, at kT/h over the highest in free energy of the top and the two sides, with no tunnelling, diffusion or count of equivalent paths. Where two fragments meet, a constant is per site, and is to be multiplied by both coverages. The adsorbate's atoms vibrate harmonically on a rigid slab, with imaginary modes and those under 50 cm⁻¹ raised to that, which understates the entropy of what is loosely bound.", "°C": [200, 300, 400], "forward": {"rev-vdW-DF2_zero_point_change_to_the_top_eV": -0.02, "rev-vdW-DF2_prefactor_over_the_top_at_300_°C_per_s": "2.7e+12", "log10_rate_constant_per_s": {"rev-vdW-DF2": [9.0, 9.6, 10.1], "r²SCAN+rVV10": [8.0, 8.8, 9.3], "optB88-vdW": [9.0, 9.6, 10.0], "RPBE": [6.6, 7.6, 8.4], "range": [2.4, 2.0, 1.7], "range_without_RPBE": [1.0, 0.8, 0.8]}}, "backward": {"rev-vdW-DF2_zero_point_change_to_the_top_eV": -0.01, "rev-vdW-DF2_prefactor_over_the_top_at_300_°C_per_s": "1.8e+12", "log10_rate_constant_per_s": {"rev-vdW-DF2": [-8.8, -5.1, -2.5], "r²SCAN+rVV10": [-11.3, -7.2, -4.3], "optB88-vdW": [-8.8, -5.2, -2.6], "RPBE": [-10.5, -6.5, -3.7], "range": [2.5, 2.1, 1.8], "range_without_RPBE": [2.5, 2.1, 1.8]}}, "from_the_gas": {"about": "Of an ideal gas that is trapped at every collision, and then either leaves or takes this step, on 15 sites a nm².", "collisions_per_site_and_s_at_10_Pa": [4600.0, 4200.0, 3900.0], "log10_chance_per_collision": {"rev-vdW-DF2": [-3.1, -3.2, -3.3], "r²SCAN+rVV10": [-4.0, -3.9, -3.9], "optB88-vdW": [-1.9, -2.2, -2.4], "RPBE": [-13.9, -12.2, -10.9], "range": [12.0, 10.0, 8.5], "range_without_RPBE": [2.1, 1.7, 1.5]}}}, "in_rev-vdW-DF2": {"apart": {"SiBr3Cl*": "no bond to the slab", "Br*": "Br to 1 Si", "SiBr2Cl*": "Si to 1 Si"}, "along_the_path": {"before": {"eV_against_the_top_on_the_structures_mesh": -0.34, "parting_Si2–Br5_Å": 2.21, "bonded": "no bond to the slab"}, "top": {"eV_against_the_top_on_the_structures_mesh": 0.0, "parting_Si2–Br5_Å": 2.29, "bonded": "Si to 1 Si"}, "after": {"eV_against_the_top_on_the_structures_mesh": -1.09, "parting_Si2–Br5_Å": 3.85, "bonded": "Si to 1 Si; Br to 1 Si"}}, "at_the_top": {"bonds_to_the_slab_Å": {"Si2–Si(s)": [2.9]}, "own_bonds_Å": {"Cl1–Si2": 2.09, "Si2–Br3": 2.25, "Si2–Br4": 2.28, "Si2–Br5": 2.29}, "bader_charge_e": -0.26, "bader_charges_e": {"Cl1": -0.72, "Si2": 2.29, "Br3": -0.62, "Br4": -0.61, "Br5": -0.6}, "work_function_eV": {"clean": 4.63, "with_it": 5.38}, "largest_move_of_a_slab_atom_Å": 0.16, "wavenumbers_cm-1": "77i 10 21 22 39 55 82 86 90 158 165 216 411 423 460", "structure_Å": "Cl1 0.00 0.00 5.11; Si2 -0.19 -0.24 3.04; Br3 -1.42 -2.13 2.99; Br4 2.01 -0.58 2.56; Br5 -1.26 1.73 2.62; Si(s) -0.41 -0.41 0.15"}}, "notes": ["SiBr3Cl* is taken as it lands from the gas, with no full bond from its Si to the slab. A form with one may be much lower, and may be the one in which it lands on another face.", "In RPBE the reactant lies above the free molecule at this structure, so that method's rates here mean little."], "run_times": ["a search for a fragment's poses with the learned potential PET-MAD (89 atoms): 274 s on 16 vCPUs (AMD EPYC).", "a search for a step's saddles with the learned potential PET-MAD (89 atoms): 1,363 s on 16 vCPUs (AMD EPYC).", "rev-vdW-DF2 search for a saddle and its ends in our DFT code, with the learned potential PET-MAD choosing the steps (89 atoms): 1,902 s on 16 vCPUs (Intel Xeon).", "rev-vdW-DF2 relaxation of a slab in our DFT code (84 atoms): 26 s on 16 vCPUs (AMD EPYC).", "rev-vdW-DF2 single point on a slab in our DFT code, with a search for lower electronic states, 3 runs (84 to 89 atoms): 15 to 475 s each on 16 vCPUs (AMD EPYC).", "r²SCAN+rVV10 single point on a slab in our DFT code, with a search for lower electronic states, 2 runs (84 to 89 atoms): 90 to 98 s each on 16 vCPUs (AMD EPYC).", "optB88-vdW single point on a slab in our DFT code, with a search for lower electronic states, 2 runs (84 to 89 atoms): 30 to 72 s each on 16 vCPUs (AMD EPYC, Intel Xeon).", "RPBE single point on a slab in our DFT code, with a search for lower electronic states, 2 runs (84 to 89 atoms): 39 to 46 s each on 16 vCPUs (Intel Xeon).", "searches for saddles and their ends with a learned potential, and not DFT (89 atoms): 22 s on one shared H100.", "rev-vdW-DF2 force constants of an adsorbate by finite differences in our DFT code (89 atoms): 391 s on 16 vCPUs (AMD EPYC)."]}